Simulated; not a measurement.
{"material": "Mo₃Si on AlGaAs₂(001)", "family": "semiconductors under one contact", "design": {"semiconductor": "AlGaAs2", "face": "(001)", "contact": "Mo3Si"}, "name": "Mo₃Si on AlGaAs₂(001)", "semiconductor": "AlGaAs2", "semiconductor_face": "(001)", "contact": "Mo3Si", "contact_structure": "A15", "contact_space_group": "Pm-3n", "spin": "none, so any magnetic order is left out", "terminating_element": null, "segregated_element": null, "method": "Periodic cells of alternating semiconductor and contact, each with two interfaces and its own orientation of the contact, which takes the strain. The learned potential PET-MAD chose each cell's endings and arrangement. Our DFT code then relaxed all but the semiconductor's middle in r²SCAN (PAW, 480 eV). A barrier joins r²SCAN's Fermi level to the bulk's HSE06 band edges through the electrostatic potential in that middle, with spin–orbit coupling in the valence edge. It and the interface energy are means of the cell's two interfaces. The interface energy is against the bulk semiconductor and the strained contact, whose strain energy is the learned potential's, at the chemical potentials given, which are in the middle of any range that is left free, and against the pure element for any added atoms. That with no reservoir has each cell at the potentials that favour it least, of those that the two crystals allow with the difference between the two mixed elements held as given. A relaxation has settled once its forces are under 0.12 eV/Å and the next step promises under 0.03 eV, or once they are under 0.35 eV/Å and two steps have gained under 0.03 eV.", "check_against_measurements": {"summary": "The calculated electron barriers were compared with 84 published values, for cleanly laid metals and a few silicides on 16 semiconductors, and their difference between two semiconductors under one contact was 0.42 eV off (root mean square), or 0.38 eV without two partly finished cases. Diamond, SiC, GaN and ZnO were then set aside, as their barriers had been 0.6 to 1.2 eV off in separate checks of changing the contact, and on the other eleven it was 0.30 eV off, against 0.58 eV for predicting none, with barriers that were 0.16 eV too low on average, and nearly 0.4 eV on ZnS, ZnTe and CdTe. The difference between two contacts on one III–V crystal was worse than predicting none, and so was that between two nitrides or other such compounds on Si or Ge. On Ge, counting a later comparison, six of the seven contacts that were calculated under 0.35 eV measure 0.49 to 0.60. The ordered alloys, InAs, GaSb, AlSb, AlP, BP, BAs, BeTe, CdSe, the polar faces of CdS, compound contacts on any of these but Si and Ge, hole barriers, interface energies and the effect of changing the face are unchecked.", "properties": {"electron barrier": {"bar": "missed, with an error in a change of 0.42 eV, against a bar of 0.40 and 1.50 for predicting no change, once two partly finished cases are counted", "least_change_taken_as_resolved": "0.45 eV"}}, "failed": {"a barrier's change between two contacts on one III–V crystal": "an error in a change of 0.22 eV, against a bar of 0.40 and 0.17 for predicting no change", "a barrier's change between two nitrides or other such compounds on Si or Ge": "an error in a change of 0.36 eV, against a bar of 0.40 and 0.26 for predicting no change"}}, "notes": ["with one cell, the barrier is that of the arrangement found, and another search could give a different one", "arsenic's chemical potential is against its layers as r²SCAN relaxed them, which lie much further apart than in grey arsenic", "every interface is clean and at 0 K; the search lets the outer 3 to 4 Å of each crystal mix, which for a reactive metal can take up most or all of the contact, as that may be only 11 Å thick", "the search is short and can miss the lowest arrangement, and the barriers have no image lowering or band bending", "the k-mesh is shifted to leave out the zone's centre, so states at a band's very edge aren't sampled; a negative barrier means that the Fermi level lies in the band, and its size is rough", "VASP supplied the band edges' small steps from the k-mesh to the true extrema, and the spin–orbit shift", "the two mixed elements' chemical potentials differ as the energies of formation of AlAs and GaAs do, or as nearly as the contact allows", "AlGaAs₂ is an ordered crystal, which stands for the alloy with equal parts", "a parent compound's calculated gap is 0.2 to 0.4 eV too narrow, so this crystal's is probably narrower than the real alloy's"], "caution": "Some of these results are doubtful; see the notes after them.", "electron_barrier_eV": 0.85, "hole_barrier_eV": 0.89, "hse06_band_gap_eV": 1.74, "interface_energy_J_per_m2": 1.4, "interface_energy_with_no_reservoir_J_per_m2": 1.95, "values_are": "means over the cells", "cells_without_a_result": 0, "barrier_standard_error_eV": 0.14, "barrier_standard_error_is": "from the 0.14 eV by which such a contact's cells usually scatter", "chemical_potentials_against_the_elements_eV": {"Al": -0.79, "Ga": -0.45, "As": -0.45, "Mo": -0.22, "Si": -0.66}, "cells": [{"contact_face": "(110)", "contact_strains_percent": [0.7, -5.1], "area_angstrom2": 96.7, "formula": "Al24As54Ga24Mo72Si18", "electron_barrier_eV": 0.85, "hole_barrier_eV": 0.89, "interface_energy_J_per_m2": 1.4, "rough_electron_barriers_at_the_semiconductors_upper_and_lower_faces_from_the_field_in_its_middle_eV": [0.98, 0.71], "k_mesh": [4, 2, 1], "largest_force_eV_per_angstrom": 0.118, "relaxation_settled": true, "thickest_mixed_layer_angstrom": 0.0, "contact_atoms": 90, "contact_atoms_over_3.6_angstrom_from_the_semiconductors": 54, "structure_from_the_learned_potential": {"lattice_angstrom": [[8.029, 0.0, 0.0], [0.0, 12.044, 0.0], [-3.391, 2.025, 37.349]], "species": ["Si", "Si", "Si", "Si", "Si", "Si", "Mo", "Mo", "Mo", "Mo", "Mo", "Mo", "Mo", "Mo", "Mo", "Mo", "Mo", "Mo", "Mo", "Mo", "Mo", "Mo", "Mo", "Mo", "As", "As", "As", "As", "As", "As", "Al", "Al", "Al", "Al", "Al", "Al", "As", "As", "As", "As", "As", "As", "Ga", "Ga", "Ga", "Ga", "Ga", "Ga", "As", "As", "As", "As", "As", "As", "Al", "Al", "Al", "Al", "Al", "Al", "As", "As", "As", "As", "As", "As", "Ga", "Ga", "Ga", "Ga", "Ga", "Ga", "As", "As", "As", "As", "As", "As", "Al", "Al", "Al", "Al", "Al", "Al", "As", "As", "As", "As", "As", "As", "Ga", "Ga", "Ga", "Ga", "Ga", "Ga", "As", "As", "As", "As", "As", "As", "Al", "Al", "Al", "Al", "Al", "Al", "As", "As", "As", "As", "As", "As", "Ga", "Ga", "Ga", "Ga", "Ga", "Ga", "As", "As", "As", "As", "As", "As", "Mo", "Mo", "Mo", "Mo", "Mo", "Mo", "Mo", "Mo", "Mo", "Mo", "Mo", "Mo", "Mo", "Mo", "Mo", "Mo", "Mo", "Mo", "Si", "Si", "Si", "Si", "Si", "Si", "Mo", "Mo", "Mo", "Mo", "Mo", "Mo", "Mo", "Mo", "Mo", "Mo", "Mo", "Mo", "Mo", "Mo", "Mo", "Mo", "Mo", "Mo", "Si", "Si", "Si", "Si", "Si", "Si", "Mo", "Mo", "Mo", "Mo", "Mo", "Mo", "Mo", "Mo", "Mo", "Mo", "Mo", "Mo", "Mo", "Mo", "Mo", "Mo", "Mo", "Mo"], "cartesian_positions_angstrom": [[2.052, 10.051, -15.098], [6.027, 10.028, -15.097], [4.715, 6.021, -15.07], [7.405, 2.025, -15.06], [3.365, 2.015, -15.066], [0.675, 6.011, -15.063], [4.056, 8.551, -14.193], [4.02, 11.524, -14.19], [6.669, 7.5, -14.181], [1.407, 0.532, -14.179], [1.326, 3.48, -14.126], [6.752, 4.555, -14.127], [0.025, 10.036, -13.451], [1.35, 8.031, -13.436], [6.73, 12.038, -13.431], [4.039, 4.014, -13.387], [2.692, 6.03, -13.384], [5.389, 2.0, -13.38], [2.581, 10.426, -12.423], [5.489, 9.649, -12.424], [2.81, 1.568, -12.398], [7.95, 2.437, -12.376], [5.265, 6.47, -12.395], [0.128, 5.603, -12.379], [7.359, 8.051, -11.638], [0.718, 12.03, -11.633], [2.088, 3.993, -11.546], [4.773, 12.002, -11.555], [3.303, 8.071, -11.559], [5.985, 4.045, -11.547], [2.168, 6.162, -10.138], [5.874, 1.877, -10.138], [1.996, 1.878, -9.922], [6.047, 6.166, -9.916], [2.105, 10.08, -9.9], [5.92, 10.007, -9.894], [0.117, 6.052, -8.65], [7.926, 1.987, -8.654], [-0.001, 10.04, -8.573], [4.043, 6.0, -8.507], [3.996, 2.038, -8.509], [4.011, 10.04, -8.358], [0.002, 4.019, -7.196], [8.022, 0.007, -7.126], [0.012, 8.031, -7.123], [4.016, 4.019, -7.061], [4.008, 7.991, -7.034], [4.022, 0.045, -7.034], [6.045, 0.009, -5.663], [6.054, 4.02, -5.698], [6.047, 8.015, -5.674], [1.986, 0.015, -5.674], [1.978, 4.009, -5.697], [1.989, 8.021, -5.661], [6.022, 10.037, -4.256], [6.022, 2.007, -4.256], [6.022, 6.022, -4.256], [2.007, 10.037, -4.256], [2.007, 2.007, -4.256], [2.007, 6.022, -4.256], [0.0, 10.037, -2.844], [0.0, 2.007, -2.844], [0.0, 6.022, -2.844], [4.015, 10.037, -2.844], [4.015, 2.007, -2.844], [4.015, 6.022, -2.844], [0.0, 0.0, -1.422], [8.029, 4.015, -1.422], [8.029, 8.029, -1.422], [4.015, 12.044, -1.422], [4.015, 4.015, -1.422], [4.015, 8.029, -1.422], [6.022, 0.0, 0.0], [6.022, 4.015, 0.0], [6.022, 8.029, 0.0], [2.007, 0.0, 0.0], [2.007, 4.015, 0.0], [2.007, 8.029, 0.0], [6.022, 10.037, 1.411], [6.022, 2.007, 1.411], [6.022, 6.022, 1.411], [2.007, 10.037, 1.411], [2.007, 2.007, 1.411], [2.007, 6.022, 1.411], [0.0, 10.037, 2.822], [0.0, 2.007, 2.822], [0.0, 6.022, 2.822], [4.015, 10.037, 2.822], [4.015, 2.007, 2.822], [4.015, 6.022, 2.822], [0.0, 0.0, 4.245], [8.029, 4.015, 4.245], [8.029, 8.029, 4.245], [4.015, 12.044, 4.245], [4.015, 4.015, 4.245], [4.015, 8.029, 4.245], [6.029, 0.016, 5.654], [6.022, 4.01, 5.643], [6.014, 8.007, 5.651], [1.998, -0.016, 5.686], [2.008, 4.009, 5.729], [2.017, 8.043, 5.688], [6.013, 10.032, 7.013], [6.007, 5.992, 7.055], [6.036, 2.031, 7.061], [2.002, 10.037, 7.128], [2.066, 6.063, 7.127], [1.951, 1.958, 7.132], [-0.011, 6.056, 8.439], [4.026, 1.947, 8.45], [7.972, 10.009, 8.483], [4.055, 10.039, 8.49], [4.084, 6.018, 8.602], [7.962, 1.994, 8.607], [7.251, 11.945, 9.848], [4.78, 8.105, 9.862], [3.887, 3.895, 9.931], [0.124, 4.121, 9.932], [7.738, 8.007, 9.99], [4.359, -0.006, 9.989], [2.587, 6.033, 11.828], [1.392, 2.036, 11.829], [5.39, 2.142, 11.848], [6.623, 5.936, 11.852], [3.968, 10.032, 11.899], [8.033, 10.083, 11.9], [6.132, 11.76, 12.307], [5.863, 8.354, 12.32], [0.737, 7.673, 12.483], [3.461, 3.697, 12.49], [3.237, 0.402, 12.494], [0.506, 4.37, 12.495], [0.666, 0.038, 13.558], [3.31, 8.027, 13.558], [7.36, 2.033, 13.584], [4.644, 6.031, 13.584], [1.988, 10.054, 13.583], [6.002, 4.033, 13.635], [4.631, 1.479, 14.317], [7.373, 6.592, 14.321], [4.745, 10.587, 14.318], [7.257, 9.527, 14.319], [1.931, 5.51, 14.348], [2.041, 2.564, 14.35], [6.664, 0.023, 15.219], [5.34, 8.05, 15.222], [2.686, 0.02, 15.228], [1.289, 8.054, 15.231], [3.972, 4.033, 15.258], [8.033, 4.044, 15.259], [0.631, 10.552, 16.084], [3.309, 6.547, 16.105], [5.996, 2.525, 16.117], [0.662, 1.522, 16.104], [3.34, 9.559, 16.086], [6.007, 5.547, 16.118], [7.336, 8.05, 16.991], [1.987, 4.036, 17.009], [4.666, 0.019, 16.987], [6.001, 10.056, 17.007], [0.645, 6.044, 17.012], [3.33, 2.027, 17.006], [1.98, 11.55, 17.862], [4.652, 7.54, 17.878], [7.334, 3.525, 17.882], [7.346, 0.527, 17.872], [1.988, 8.56, 17.87], [4.669, 4.552, 17.886], [3.989, 10.057, 18.745], [6.67, 6.047, 18.765], [1.32, 2.031, 18.754], [8.01, 10.056, 18.749], [2.655, 6.048, 18.764], [5.336, 2.03, 18.756], [5.999, 8.555, 19.627], [0.654, 4.548, 19.645], [3.326, 0.527, 19.621], [5.998, 11.551, 19.625], [0.642, 7.54, 19.639], [3.324, 3.528, 19.635], [4.663, 6.043, 20.53], [7.343, 2.03, 20.506], [1.983, 10.054, 20.501], [3.321, 8.046, 20.529], [6.004, 4.037, 20.533], [0.648, 0.019, 20.513], [7.338, 9.545, 21.403], [1.997, 5.536, 21.418], [4.67, 1.524, 21.386], [4.653, 10.555, 21.385], [7.328, 6.548, 21.416], [1.987, 2.537, 21.408]]}, "structure_relaxed_in_r2scan": {"lattice_angstrom": [[8.029, 0.0, 0.0], [0.0, 12.044, 0.0], [-3.388, 2.025, 37.384]], "species": ["Si", "Si", "Si", "Si", "Si", "Si", "Mo", "Mo", "Mo", "Mo", "Mo", "Mo", "Mo", "Mo", "Mo", "Mo", "Mo", "Mo", "Mo", "Mo", "Mo", "Mo", "Mo", "Mo", "As", "As", "As", "As", "As", "As", "Al", "Al", "Al", "Al", "Al", "Al", "As", "As", "As", "As", "As", "As", "Ga", "Ga", "Ga", "Ga", "Ga", "Ga", "As", "As", "As", "As", "As", "As", "Al", "Al", "Al", "Al", "Al", "Al", "As", "As", "As", "As", "As", "As", "Ga", "Ga", "Ga", "Ga", "Ga", "Ga", "As", "As", "As", "As", "As", "As", "Al", "Al", "Al", "Al", "Al", "Al", "As", "As", "As", "As", "As", "As", "Ga", "Ga", "Ga", "Ga", "Ga", "Ga", "As", "As", "As", "As", "As", "As", "Al", "Al", "Al", "Al", "Al", "Al", "As", "As", "As", "As", "As", "As", "Ga", "Ga", "Ga", "Ga", "Ga", "Ga", "As", "As", "As", "As", "As", "As", "Mo", "Mo", "Mo", "Mo", "Mo", "Mo", "Mo", "Mo", "Mo", "Mo", "Mo", "Mo", "Mo", "Mo", "Mo", "Mo", "Mo", "Mo", "Si", "Si", "Si", "Si", "Si", "Si", "Mo", "Mo", "Mo", "Mo", "Mo", "Mo", "Mo", "Mo", "Mo", "Mo", "Mo", "Mo", "Mo", "Mo", "Mo", "Mo", "Mo", "Mo", "Si", "Si", "Si", "Si", "Si", "Si", "Mo", "Mo", "Mo", "Mo", "Mo", "Mo", "Mo", "Mo", "Mo", "Mo", "Mo", "Mo", "Mo", "Mo", "Mo", "Mo", "Mo", "Mo"], "cartesian_positions_angstrom": [[2.06, 10.058, -15.108], [6.016, 10.018, -15.11], [4.716, 6.022, -15.099], [7.404, 2.029, -15.084], [3.36, 2.011, -15.094], [0.671, 6.004, -15.085], [4.042, 8.545, -14.19], [4.032, 11.531, -14.187], [6.678, 7.512, -14.183], [1.395, 0.522, -14.184], [1.352, 3.485, -14.157], [6.724, 4.552, -14.154], [0.024, 10.038, -13.453], [1.347, 8.024, -13.472], [6.728, 12.05, -13.469], [4.037, 4.016, -13.401], [2.699, 6.036, -13.405], [5.379, 1.998, -13.402], [2.558, 10.405, -12.448], [5.513, 9.67, -12.444], [2.807, 1.594, -12.433], [7.94, 2.428, -12.458], [5.266, 6.438, -12.432], [0.134, 5.603, -12.456], [7.351, 8.03, -11.628], [0.721, 12.044, -11.623], [2.066, 4.008, -11.531], [4.775, 12.034, -11.532], [3.297, 8.042, -11.533], [6.008, 4.031, -11.529], [2.086, 6.162, -10.127], [5.947, 1.881, -10.128], [2.02, 1.918, -9.934], [6.012, 6.119, -9.925], [2.091, 10.011, -9.905], [5.939, 10.068, -9.898], [0.061, 6.042, -8.603], [7.972, 1.993, -8.609], [0.002, 10.04, -8.55], [3.997, 5.999, -8.51], [4.033, 2.034, -8.514], [4.013, 10.039, -8.38], [-0.0, 4.018, -7.154], [8.039, 0.014, -7.117], [-0.007, 8.022, -7.115], [4.014, 4.016, -7.066], [4.001, 7.988, -7.043], [4.03, 0.046, -7.044], [6.05, 0.004, -5.665], [6.042, 4.021, -5.682], [6.031, 8.02, -5.668], [2.001, 0.011, -5.669], [1.987, 4.008, -5.681], [1.982, 8.027, -5.664], [6.022, 10.037, -4.256], [6.022, 2.007, -4.256], [6.022, 6.022, -4.256], [2.007, 10.037, -4.256], [2.007, 2.007, -4.256], [2.007, 6.022, -4.256], [0.0, 10.037, -2.844], [0.0, 2.007, -2.844], [0.0, 6.022, -2.844], [4.015, 10.037, -2.844], [4.015, 2.007, -2.844], [4.015, 6.022, -2.844], [0.0, 0.0, -1.422], [8.029, 4.015, -1.422], [8.029, 8.029, -1.422], [4.015, 12.044, -1.422], [4.015, 4.015, -1.422], [4.015, 8.029, -1.422], [6.022, 0.0, 0.0], [6.022, 4.015, 0.0], [6.022, 8.029, 0.0], [2.007, 0.0, 0.0], [2.007, 4.015, 0.0], [2.007, 8.029, 0.0], [6.022, 10.037, 1.411], [6.022, 2.007, 1.411], [6.022, 6.022, 1.411], [2.007, 10.037, 1.411], [2.007, 2.007, 1.411], [2.007, 6.022, 1.411], [0.0, 10.037, 2.822], [0.0, 2.007, 2.822], [0.0, 6.022, 2.822], [4.015, 10.037, 2.822], [4.015, 2.007, 2.822], [4.015, 6.022, 2.822], [0.0, 0.0, 4.245], [8.029, 4.015, 4.245], [8.029, 8.029, 4.245], [4.015, 12.044, 4.245], [4.015, 4.015, 4.245], [4.015, 8.029, 4.245], [6.029, 0.02, 5.643], [6.021, 4.015, 5.631], [6.013, 8.011, 5.642], [1.996, -0.017, 5.674], [2.007, 4.013, 5.714], [2.016, 8.047, 5.674], [6.014, 10.037, 7.012], [6.003, 5.994, 7.052], [6.034, 2.037, 7.054], [2.001, 10.038, 7.133], [2.07, 6.066, 7.118], [1.942, 1.963, 7.121], [-0.012, 6.063, 8.424], [4.021, 1.969, 8.427], [7.968, 10.015, 8.487], [4.059, 10.064, 8.486], [4.085, 6.048, 8.604], [7.953, 1.985, 8.606], [7.14, 11.941, 9.837], [4.885, 8.141, 9.834], [3.808, 3.915, 9.903], [0.178, 4.119, 9.903], [7.782, 8.0, 9.996], [4.277, 0.035, 10.0], [2.563, 6.026, 11.854], [1.417, 2.03, 11.854], [5.386, 2.111, 11.849], [6.633, 5.957, 11.854], [3.951, 9.989, 11.886], [8.05, 10.11, 11.888], [6.147, 11.728, 12.339], [5.859, 8.375, 12.338], [0.741, 7.71, 12.466], [3.5, 3.706, 12.486], [3.245, 0.354, 12.47], [0.476, 4.348, 12.482], [0.672, 0.03, 13.587], [3.308, 8.029, 13.592], [7.363, 2.024, 13.581], [4.646, 6.037, 13.575], [1.989, 10.049, 13.605], [6.005, 4.033, 13.639], [4.633, 1.47, 14.291], [7.377, 6.592, 14.294], [4.73, 10.573, 14.29], [7.277, 9.528, 14.294], [1.933, 5.5, 14.337], [2.044, 2.566, 14.336], [6.65, 0.008, 15.236], [5.357, 8.054, 15.24], [2.697, 0.02, 15.246], [1.281, 8.046, 15.252], [3.967, 4.031, 15.273], [8.041, 4.034, 15.275], [0.623, 10.55, 16.108], [3.303, 6.541, 16.119], [5.994, 2.518, 16.118], [0.673, 1.524, 16.122], [3.356, 9.56, 16.108], [6.015, 5.551, 16.119], [7.337, 8.047, 17.013], [1.991, 4.034, 17.031], [4.668, 0.018, 17.005], [6.004, 10.057, 17.023], [0.646, 6.042, 17.021], [3.332, 2.023, 17.018], [1.984, 11.545, 17.872], [4.654, 7.534, 17.878], [7.336, 3.507, 17.878], [7.351, 0.525, 17.876], [1.991, 8.568, 17.87], [4.674, 4.559, 17.881], [3.994, 10.054, 18.756], [6.671, 6.041, 18.769], [1.324, 2.026, 18.763], [8.008, 10.05, 18.758], [2.658, 6.047, 18.77], [5.335, 2.029, 18.759], [5.993, 8.56, 19.643], [0.645, 4.55, 19.651], [3.325, 0.53, 19.642], [6.005, 11.552, 19.648], [0.654, 7.534, 19.642], [3.336, 3.522, 19.649], [4.665, 6.042, 20.533], [7.348, 2.033, 20.506], [1.983, 10.049, 20.505], [3.326, 8.051, 20.546], [6.005, 4.035, 20.545], [0.65, 0.017, 20.527], [7.352, 9.54, 21.397], [2.0, 5.536, 21.409], [4.681, 1.526, 21.397], [4.65, 10.556, 21.395], [7.329, 6.549, 21.41], [1.978, 2.541, 21.4]]}}], "notes_on_the_results": {"notes": ["in cell 1 the two interfaces together are rich in the semiconductor's anions, as the search could choose among a face's endings and add atoms; a real contact with fewer to draw on could have another barrier", "the search could add or remove atoms at the chemical potentials given, as if from a reservoir, and the interface energy includes what that gained; had the two crystals been their only source, with pure elements left over or the alloy's proportions shifted, the same cells would give 1.95 J/m², or less if those elements reacted in turn", "along (001) this ordered alloy is a stack of pure planes, and the search tried only three of each face's four endings, so which parent compound's layer meets the contact, and a surplus of up to a plane, may come from that limit or from only a slight preference"]}, "run_times": ["structure search with the learned potential PET-MAD (192 atoms): 1,115 s on 16 vCPUs (AMD EPYC).", "r²SCAN relaxation in our DFT code (192 atoms): 253 s on 16 vCPUs (AMD EPYC).", "r²SCAN single point in our DFT code (192 atoms): 242 s on 60 vCPUs (AMD EPYC)."]}